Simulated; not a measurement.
{"formula": "NbAu3Zn2", "space_group": "P4/mmm", "property": "plasma frequency and Fermi velocity", "method": {"name": "r²SCAN", "program": "The DFT code and BoltzTraP2 26.3.1", "known_error": "In our tests on 28 metals, its plasma frequencies missed the measured ones by 13% in the median and were mostly too high, most of all in the magnets Fe and FeSn, at 1.7 and 2.6 times the measured."}, "notes": ["BoltzTraP2 interpolated the bands from 207 irreducible k-points. The sums over the Fermi surface are at 300 K, without spin–orbit coupling. The plasma frequency is Drude's, unscreened. All electrons are taken to have one mean free path λ, which isn't calculated. Correlations that make electrons heavier are left out."], "structure": {"cell": {"a": 2.983, "c": 10.949}, "sites": [["Nb", "1a", 0, 0, 0], ["Au", "1d", 0.5, 0.5, 0.5], ["Au", "2h", 0.5, 0.5, 0.1796], ["Zn", "2g", 0, 0, 0.3397]], "relaxed_in": "r²SCAN", "starting_structure": "a calculated one from the Alexandria database"}, "values": {"plasma_frequency_eV": 6.59, "rms_fermi_velocity_1e5_m_per_s": 8.61, "resistivity_times_mean_free_path_1e-16_ohm_m2": 10.2, "lowest_plasma_frequency_eV": 5.03, "highest_plasma_frequency_eV": 7.24, "resistivity_times_mean_free_path_along_best_axis_1e-16_ohm_m2": 8.38, "resistivity_times_mean_free_path_along_worst_axis_1e-16_ohm_m2": 17.6}, "ground_state": {"method": "r²SCAN", "program": "dft", "energy_above_hull_meV_per_atom": 10, "magnetic_order": "none"}, "notes_on_the_results": {"notes": ["The plasma frequency is 7.24 eV in the ab plane and 5.03 along c, with a root mean square of 6.59. On their own k-mesh, these sums have 0.36 states per eV and atom at the Fermi level.", "The resistivity times λ is 8.38 × 10⁻¹⁶ Ω m² in the ab plane and 17.6 along c, with a harmonic mean of 10.2."]}, "run_times": {"this_property": ["r²SCAN single point with band energies, 3 runs (6 atoms, 484 k-points): from 12 s (bands at 84 k-points) to 21 s (bands at 320 k-points) on 4 vCPUs (AMD EPYC), summing to 51 s.", "BoltzTraP2, band interpolation and Boltzmann transport, 2 runs (6 atoms, 5 bands): 9 s (84 irreducible k-points) and 9 s (207 irreducible k-points) on 4 vCPUs (AMD EPYC).", "Together these used 4.6 vCPU-minutes."]}}